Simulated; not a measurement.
{"formula": "Mg2IrAg", "space_group": "Fm-3m", "property": "Bader charges", "method": {"name": "r²SCAN, with Bader's analysis of the density", "program": "our DFT code", "known_error": "In our tests on over 100 crystals, our DFT code's and VASP's mean charges of an element differed by 0.01 e in the median, and by about 0.3 e at most, in perchlorates, where our DFT code's match a calculation with all the electrons."}, "notes": ["A Bader charge is not an oxidation state: in a salt it's usually smaller, and in an alloy it also counts how the atoms share the space.", "Our own script averages the atoms' charges, and gives any maximum of the density on a bond between two like atoms of a non-metal or metalloid to those atoms.", "Electrons between the atoms, as in an electride, count as an atom's unless the density has a maximum there.", "The values leave out spin–orbit coupling."], "values": {"mean_charges_e": {"Mg": 1.6, "Ir": -2.31, "Ag": -0.88}, "mean_basin_volumes_Å3": {"Mg": 5.4, "Ir": 31.0, "Ag": 22.3}}, "structure": {"cell": {"a": 6.352}, "sites": [["Mg", "8c", 0.25, 0.25, 0.25], ["Ir", "4a", 0, 0, 0], ["Ag", "4b", 0.5, 0.5, 0.5]], "relaxed_in": "r²SCAN", "starting_structure": "a calculated one from the Materials Project"}, "ground_state": {"method": "r²SCAN", "program": "our DFT code", "energy_above_hull_meV_per_atom": 16, "magnetic_order": "none"}, "notes_on_the_results": {"notes": ["The remaining notes are on the crystal's structure and ground state.", "The crystal lies 16 meV per atom above another structure of this formula, one from OQMD in space group P4/mmm."]}, "run_times": {"this_property": ["Our DFT code, r²SCAN single point with Bader charges (4 atoms, 15×15×15 k-mesh): 8 s on 4 vCPUs (AMD EPYC)."]}}